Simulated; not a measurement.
{"step": "Si(CH3)2* → SiCH3* + CH3*", "face": "Cu(111)", "about": "Part of a network of reactions for the thermal atomic layer deposition of Cu on itself. The slab was cut from the crystal at rev-vdW-DF2's lattice (a = 3.608 Å), and is 6.2 Å thick, with its lowest 50% of atoms held. In rev-vdW-DF2's tests of this slab with Cl, CO and an adatom, a finer k-mesh than the energies' moved an energy of adsorption by up to 0.02 eV (1.4%), a wider cell (where the site was the same) by 0.03 eV (2.2%), and more held layers by 0.04 eV (3.0%), where the percentages are of those energies' mean size.", "method": "Plane-wave PAW DFT in our DFT code. rev-vdW-DF2 made the structures and vibrations, from starts that learned potentials proposed, and r²SCAN+rVV10, optB88-vdW and RPBE are single points on those structures. optB88-vdW is close kin to rev-vdW-DF2, so their agreement shows little, and RPBE has no dispersion, so it binds large fragments too weakly. A star marks what is adsorbed. Each fragment is alone in its cell on a clean face, where a film that grows is crowded and rough. Energies are electronic, with no zero-point energy unless they say so. The slab is Cu64, with its lowest 32 atoms held, in a cell of 0.90 nm² by 22.5 Å, with a dipole correction. Its k-mesh is 2×2 shifted for structures and 4×4 shifted for energies, which are extrapolated from a Gaussian smearing of 0.2 eV. Each energy had a search for lower electronic states. rev-vdW-DF2's also tested for a magnet, and the other methods have spin only where it found one. Wavenumbers are with the slab held still, so by the reduced mass the stretch of a bond to one of its atoms is too low, by up to about half where that atom is much the lighter. Reactants and products are each at their lowest found, and apart, from runs that aren't among those timed here. Atoms count as bonded within 1.22 times the sum of their covalent radii plus 0.1 Å, and hollows of different stacking aren't told apart.", "search": "The learned potential PET-MAD began 18 scans and 40 guesses with the bonds half made, and refined the lowest, which it also tried at 24 other places. Another learned potential climbed from 32 copies of the lowest tops. DFT tried 3 of the lowest paths, and a lower one may exist. Moves between sites and conformers are taken to be faster than the step. One calculator jumped between all these structures, which is the likely cause of any warning on its trajectory's energy.", "known_errors": ["Against 15 barriers of small molecules on Ru, Rh, Ir and NiAl, derived from measurements (three are those of functionals that match molecular beams, one of them RPBE), the mean absolute error was 0.41 eV (46% of the mean size) in rev-vdW-DF2, 0.50 (55%) in r²SCAN+rVV10, 0.35 (39%) in optB88-vdW and 0.16 (18%) in RPBE. On average rev-vdW-DF2 put the 7 from the gas 0.56 eV (77%) too low, the 5 splittings on the surface 0.29 eV (31%) too low and the 3 recombinations 0.28 eV (22%) too high. In rev-vdW-DF2, 29 differences between them of over 0.2 eV (0.87 on average) were 58% off, and 86% had the right sign. So rev-vdW-DF2 missed our pass mark (0.2 eV and 25%, with differences under 50% off and 85% right in sign). RPBE met it. Trends between faces are barely tested. No measured case had a halogen, a precursor or a large ligand, or was on Mo or a silicide.", "A random 162 steps were searched again on PET-MAD alone, about three times as hard and from another seed. In rev-vdW-DF2 its top was over 0.1 eV lower (about 14% of a typical barrier) in 24, and that much higher in 11. Only 10 of the lower ones were converged saddles that lead to the products, and those were at most 0.5 eV lower.", "As a test of the program alone, VASP made r²SCAN+rVV10 single points on the same structures for 1099 steps of smaller fragments without spin. Its barriers differed from our DFT code's by a mean 0.004 eV (0.6% of their mean size), and by at most 0.03."], "outcome": "The top is a saddle that was converged on DFT's forces, with a negative curvature along its mode. DFT relaxations from its two sides gave the structures before and after it. Those could stop at 0.05 eV/Å, so either may be a shelf and no true minimum.", "top_above_the_reactants_eV": {"rev-vdW-DF2": 1.03, "r²SCAN+rVV10": 0.99, "optB88-vdW": 1.07, "RPBE": 1.15, "range": "0.16 eV, 15% of their mean size (0.08 eV without RPBE)"}, "reaction_energy_eV": {"rev-vdW-DF2": 0.68, "r²SCAN+rVV10": 0.5, "optB88-vdW": 0.78, "RPBE": 0.85, "range": "0.35 eV, 50% of their mean size (0.28 eV without RPBE)", "signs": "agree"}, "rates": {"about": "By transition-state theory, at kT/h over the highest in free energy of the top and the two sides, with no tunnelling, diffusion or count of equivalent paths. Where two fragments meet, a constant is per site, and is to be multiplied by both coverages. The adsorbate's atoms vibrate harmonically on a rigid slab, with imaginary modes and those under 50 cm⁻¹ raised to that, which understates the entropy of what is loosely bound.", "°C": [200, 300, 400], "forward": {"rev-vdW-DF2_zero_point_change_to_the_top_eV": -0.02, "rev-vdW-DF2_prefactor_over_the_top_at_300_°C_per_s": "1.4e+12", "log10_rate_constant_per_s": {"rev-vdW-DF2": [1.4, 3.3, 4.7], "r²SCAN+rVV10": [1.9, 3.7, 4.9], "optB88-vdW": [1.0, 3.0, 4.4], "RPBE": [0.1, 2.2, 3.7], "range": [1.8, 1.5, 1.2], "range_without_RPBE": [0.9, 0.7, 0.5]}}, "backward": {"rev-vdW-DF2_zero_point_change_to_the_top_eV": 0.03, "rev-vdW-DF2_prefactor_over_the_top_at_300_°C_per_s": "2.5e+12", "log10_rate_constant_per_s": {"rev-vdW-DF2": [8.4, 9.1, 9.6], "r²SCAN+rVV10": [7.0, 7.9, 8.6], "optB88-vdW": [9.0, 9.6, 10.0], "RPBE": [8.8, 9.5, 9.9], "range": [2.0, 1.7, 1.4], "range_without_RPBE": [2.0, 1.7, 1.4]}}}, "in_rev-vdW-DF2": {"apart": {"Si(CH3)2*": "Si to 3 Cu", "CH3*": "C to 3 Cu", "SiCH3*": "Si to 3 Cu"}, "along_the_path": {"before": {"eV_against_the_top_on_the_structures_mesh": -1.02, "parting_Si5–C6_Å": 1.89, "bonded": "Si to 2 Cu"}, "top": {"eV_against_the_top_on_the_structures_mesh": 0.0, "parting_Si5–C6_Å": 2.76, "bonded": "Si to 4 Cu; C to 1 Cu"}, "after": {"eV_against_the_top_on_the_structures_mesh": -0.27, "parting_Si5–C6_Å": 4.12, "bonded": "Si to 3 Cu; C to 3 Cu"}}, "at_the_top": {"bonds_to_the_slab_Å": {"Si5–Cu(s)": [2.22, 2.22, 2.39, 2.72], "C6–Cu(s)": [2.05]}, "own_bonds_Å": {"C1–H2": 1.1, "C1–H3": 1.1, "C1–H4": 1.1, "C1–Si5": 1.88, "C6–H7": 1.1, "C6–H8": 1.1, "C6–H9": 1.1}, "bader_charge_e": 0.21, "bader_charges_e": {"C1": -0.72, "H2": 0.03, "H3": 0.03, "H4": 0.04, "Si5": 1.08, "C6": -0.27, "H7": 0.0, "H8": 0.01, "H9": 0.0}, "work_function_eV": {"clean": 5.02, "with_it": 4.35}, "d_band_centre_of_the_bonded_atoms_when_clean_eV": -2.44, "largest_move_of_a_slab_atom_Å": 0.4, "wavenumbers_cm-1": "118i 60 78 95 102 187 198 235 267 375 585 656 695 717 747 1109 1215 1381 1383 1393 1404 2921 2945 3000 3027 3032 3052", "structure_Å": "C1 0.00 0.00 3.47; H2 -0.13 -0.98 3.94; H3 0.84 0.52 3.95; H4 -0.92 0.59 3.62; Si5 0.26 -0.16 1.62; C6 2.53 -1.54 2.36; H7 2.77 -0.62 2.91; H8 3.46 -2.13 2.28; H9 1.80 -2.14 2.89; Cu(s) -0.60 -1.34 -0.05; Cu(s) -1.68 0.97 0.08; Cu(s) 2.04 -1.19 0.39; Cu(s) 0.86 1.18 -0.05"}}, "run_times": ["a search for a fragment's poses with the learned potential PET-MAD (73 atoms): 424 s on 16 vCPUs (Intel Xeon).", "a search for a step's saddles with the learned potential PET-MAD (73 atoms): 669 s on 16 vCPUs (Intel Xeon).", "rev-vdW-DF2 search for a saddle and its ends in our DFT code, with the learned potential PET-MAD choosing the steps, 2 runs (73 atoms): 700 to 703 s each on 16 vCPUs (AMD EPYC, Intel Xeon).", "rev-vdW-DF2 relaxation of a slab in our DFT code (64 atoms): 33 s on 16 vCPUs (AMD EPYC).", "rev-vdW-DF2 single point on a slab in our DFT code, with a search for lower electronic states, 3 runs (64 to 73 atoms): 61 to 526 s each on 16 vCPUs (AMD EPYC, Intel Xeon).", "r²SCAN+rVV10 single point on a slab in our DFT code, with a search for lower electronic states, 2 runs (64 to 73 atoms): 156 to 257 s each on 16 vCPUs (AMD EPYC, Intel Xeon).", "optB88-vdW single point on a slab in our DFT code, with a search for lower electronic states, 2 runs (64 to 73 atoms): 51 to 67 s each on 16 vCPUs (AMD EPYC).", "RPBE single point on a slab in our DFT code, with a search for lower electronic states, 2 runs (64 to 73 atoms): 42 to 69 s each on 16 vCPUs (AMD EPYC, Intel Xeon).", "searches for saddles and their ends with a learned potential, and not DFT (73 atoms): 19 s on one shared H100.", "rev-vdW-DF2 force constants of an adsorbate by finite differences in our DFT code, 2 runs (73 atoms): 435 to 923 s each on 16 vCPUs (AMD EPYC, Intel Xeon)."]}